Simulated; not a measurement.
{"material": "P4/mmm BaNb₇O₉(001) on P6₃/mmc Zn(0001)", "family": "joints between two conductors", "design": {"substrate": "Zn", "film": "BaNb7O9", "fit": 1}, "method": "One abrupt interface between two stoichiometric slabs in vacuum, at 0 K, with the film strained to the substrate. Indices are on the axes of each space group's standard setting. Each crystal was relaxed beforehand in r²SCAN+rVV10 in VASP. The learned potential PET-MAD ranked its faces and endings, and with D3 chose the arrangement, and but for magnetic metals and some other magnets set the film's thinning and inner displacements and each slab's far face, which DFT holds as they are. r²SCAN+rVV10 in our DFT code (PAW, 480 eV, dipole correction) relaxed up to 6 Å on each side of the interface, and the same atoms of each slab alone, for up to three pairs of endings. The values are those of the pair with the highest work of separation less the cost of its two cuts, which is the potential's less what the bare slabs gain in DFT.", "check_against_measurements": {"summary": "The works were compared with published values for 30 pairs. The 6 pairs of solid elements, whose values rest on estimated surface energies, were 0.27 J/m² off (root mean square), but the 24 of a metal on a carbide, nitride or boride, mostly measured as liquid drops and then raised by 28% (the median by which the solid metals' calculated surface energies exceed their liquids' measured surface tensions), were 1.3 J/m² too high on average, and their differences hardly beat predicting none (1.15 against 1.26 J/m²). The work functions of 41 faces, nearly all of elements, were 0.31 eV off, and 0.11 eV too low on average. Works between other compounds, and the distance, are unchecked. About a fifth of the library was added after this comparison: most of its magnets, ordered alloys and semimetals, every crystal of over 24 atoms, and those with Pr, Nd or a noble gas.", "properties": {"work of separation": {"bar": "missed, with an error in a change of 1.18 J/m², against a bar of 0.45 and 1.44 for predicting no change", "least_change_taken_as_resolved": "1.45 J/m²"}, "contact potential": {"bar": "missed, with an error in a change of 0.41 eV, against a bar of 0.30 and 0.82 for predicting no change", "least_change_taken_as_resolved": "0.45 eV"}}}, "warnings": ["Nothing tests how far the two crystals would react in time, or whether this interface could be grown. Other faces, endings or oxygen contents can give very different values."], "substrate": {"formula": "Zn", "space_group": "P6_3/mmc", "lattice_lengths_A": [2.628, 2.628, 4.727], "face": "(0001)", "cells_in_the_ending": 1, "outer_planes_before_relaxing": "Zn, Zn at 2.4 Å", "bare_work_function_eV": 4.3}, "film": {"formula": "BaNb7O9", "space_group": "P4/mmm", "lattice_lengths_A": [4.191, 4.191, 12.408], "face": "(001)", "cells_in_the_ending": 1, "outer_planes_before_relaxing": "NbO₂, Nb₂O at 2.1 Å", "on_the_relaxed_bare_face": "each element's outermost atom lies at a depth of 0.0 Å for O, 0.1 Å for Nb and 10.2 Å for Ba", "note": "The lattice lengths are the unstrained crystal's, and the bare levels the strained film's.", "bare_work_function_eV": 3.12}, "fit": "5 cells of BaNb₇O₉(001) on 15 of Zn(0001), with [2-10] along [7-5-20], in 89.7 Å² and 160 atoms; the film is strained by +3.0% and −0.9% in the plane and −0.5% along its normal", "values": {"work_of_separation_J_per_m2": 0.94, "shortest_distance_across_A": 2.39, "contact_potential_eV": -1.18}, "standard_errors": {}, "definitions": {"work_of_separation_J_per_m2": "The energy to part the interface into two relaxed slabs, with the film still strained.", "shortest_distance_across_A": "The shortest distance between an atom of the substrate and one of the film.", "contact_potential_eV": "The film's work function less the substrate's, on the bare faces that join."}, "search": ["the learned potential PET-MAD, with D3's dispersion, relaxed 32 placings of 2 pairs of endings, and has a work of separation of 1.03 J/m² for this one", "Zn ends, before relaxing and in one cell of its face, in Zn, Zn at 2.4 Å", "BaNb₇O₉ ends, before relaxing and in one cell of its face, in NbO₂, Nb₂O at 2.1 Å"], "other_endings": ["in the same DFT with BaNb₇O₉ ending in BaO, NbO₂ at 2.0 Å, which ranks 0.07 J/m² behind: contact potential −2.98 eV and work of separation 0.87 J/m², with a bare work function of 1.32 eV for BaNb₇O₉ and O–Zn nearest across (its joined cell's furthest atom, of Zn, moved 0.83 Å)"], "bonding": "shortest distance across 2.39 Å (O–Zn, the film's atom first); contacts within 1.17 times their covalent radii and 0.7 Å of both atoms' shortest: Nb–Zn 8.9 per nm² at 2.92–3.06 Å", "structure": {"cell_A": [[-2.628, 9.103, 0.0], [-9.197, -2.276, 0.0], [0.0, 0.0, 35.84]], "symbols": "Zn Zn Zn Zn Zn Zn Zn Zn Zn Zn Zn Zn Zn Zn Zn Zn Zn Zn Zn Zn Zn Zn Zn Zn Zn Zn Zn Zn Zn Zn Zn Zn Zn Zn Zn Zn Zn Zn Zn Zn Zn Zn Zn Zn Zn Zn Zn Zn Zn Zn Zn Zn Zn Zn Zn Zn Zn Zn Zn Zn Zn Zn Zn Zn Zn Zn Zn Zn Zn Zn Zn Zn Zn Zn Zn Ba O O O Nb Nb Nb O Nb O O O Nb Nb Nb O O Ba O O O Nb Nb Nb O Nb O O O Nb Nb Nb O O Ba O O O Nb Nb Nb O Nb O O O Nb Nb Nb O O Ba O O O Nb Nb Nb O Nb O O O Nb Nb Nb O O Ba O O O Nb Nb Nb O Nb O O O Nb Nb Nb O O", "substrate_atoms": 75, "positions_from_the_learned_potential_A": [[-6.58, 0.76, 6.73], [-7.89, 1.52, 9.11], [-6.57, 0.76, 11.4], [-7.88, 1.55, 13.71], [-6.56, 0.8, 15.98], [-7.89, 3.03, 6.73], [-9.2, 3.79, 9.11], [-7.88, 3.03, 11.4], [-9.19, 3.77, 13.74], [-7.87, 3.04, 16.52], [-9.2, 5.31, 6.73], [-10.52, 6.07, 9.11], [-9.2, 5.31, 11.4], [-10.51, 6.06, 13.7], [-9.2, 5.3, 16.03], [-3.95, 0.76, 6.73], [-5.26, 1.52, 9.11], [-3.94, 0.76, 11.4], [-5.25, 1.55, 13.7], [-3.9, 0.75, 15.9], [-5.26, 3.03, 6.73], [-6.57, 3.79, 9.11], [-5.26, 3.03, 11.4], [-6.56, 3.77, 13.66], [-5.16, 2.92, 16.54], [-6.58, 5.31, 6.73], [-7.89, 6.07, 9.11], [-6.57, 5.31, 11.4], [-7.88, 6.04, 13.7], [-6.57, 5.24, 15.93], [-7.89, 7.59, 6.73], [-6.57, -0.76, 9.11], [-7.88, 7.59, 11.4], [-6.57, -0.76, 13.64], [-7.89, 7.57, 15.98], [-1.32, 0.76, 6.73], [-2.63, 1.52, 9.11], [-1.31, 0.76, 11.4], [-2.62, 1.54, 13.66], [-1.26, 0.77, 16.1], [-2.64, 3.03, 6.73], [-3.95, 3.79, 9.11], [-2.63, 3.03, 11.4], [-3.95, 3.79, 13.76], [-2.59, 3.08, 16.08], [-3.95, 5.31, 6.73], [-5.26, 6.07, 9.11], [-3.94, 5.31, 11.4], [-5.24, 6.05, 13.72], [-3.98, 5.29, 16.16], [-5.26, 7.59, 6.73], [-3.95, -0.76, 9.11], [-5.26, 7.59, 11.4], [-3.94, -0.77, 13.66], [-5.29, 7.58, 16.12], [-7.89, -1.52, 6.73], [-9.2, -0.76, 9.11], [-7.88, -1.52, 11.4], [-9.19, -0.74, 13.67], [-7.87, -1.49, 16.0], [-9.2, 0.76, 6.73], [-1.32, 3.79, 9.11], [-9.2, 0.76, 11.4], [-1.31, 3.82, 13.71], [-9.2, 0.85, 15.94], [-10.52, 3.03, 6.73], [-2.63, 6.07, 9.11], [-10.51, 3.03, 11.4], [-2.62, 6.05, 13.67], [-10.57, 3.14, 16.55], [-2.64, 7.59, 6.73], [-3.95, 8.34, 9.11], [-2.63, 7.59, 11.4], [-3.96, 8.35, 13.68], [-2.65, 7.58, 15.89], [-9.28, 4.63, 28.99], [-6.27, 4.39, 29.11], [-7.7, 5.99, 27.19], [-7.84, 3.03, 27.19], [-6.26, 4.4, 27.08], [-7.7, 5.98, 25.1], [-7.83, 3.03, 25.09], [-9.28, 4.62, 25.02], [-6.26, 4.39, 23.0], [-7.71, 5.99, 22.99], [-7.84, 3.03, 22.97], [-9.29, 4.62, 20.94], [-7.7, 5.98, 20.82], [-7.84, 3.04, 20.82], [-6.29, 4.46, 18.82], [-7.71, 6.01, 18.81], [-7.85, 3.03, 18.77], [-6.12, 7.36, 28.99], [-3.12, 7.12, 29.11], [-1.92, -0.38, 27.19], [-4.69, 5.76, 27.19], [-3.11, 7.13, 27.08], [-1.92, -0.39, 25.1], [-4.68, 5.77, 25.09], [-6.13, 7.35, 25.02], [-3.1, 7.12, 23.0], [-1.93, -0.38, 22.98], [-4.69, 5.76, 22.97], [-6.13, 7.36, 20.96], [-1.91, -0.4, 20.82], [-4.67, 5.78, 20.82], [-3.12, 7.15, 18.81], [-1.93, -0.38, 18.8], [-4.69, 5.78, 18.79], [-6.38, 1.44, 28.99], [-3.38, 1.2, 29.11], [-4.81, 2.81, 27.19], [-4.95, -0.15, 27.19], [-3.37, 1.21, 27.08], [-4.81, 2.79, 25.1], [-4.94, -0.15, 25.09], [-6.39, 1.43, 25.02], [-3.38, 1.21, 23.0], [-4.82, 2.8, 22.97], [-4.95, -0.15, 22.98], [-6.39, 1.44, 20.94], [-4.81, 2.8, 20.79], [-4.94, -0.14, 20.81], [-3.36, 1.2, 18.81], [-4.83, 2.82, 18.77], [-4.95, -0.15, 18.79], [-3.23, 4.17, 28.99], [-9.43, 1.66, 29.11], [-1.66, 5.54, 27.19], [-1.8, 2.58, 27.19], [-9.41, 1.67, 27.08], [-1.66, 5.52, 25.1], [-1.79, 2.58, 25.09], [-3.24, 4.16, 25.02], [-9.42, 1.67, 23.0], [-1.66, 5.53, 22.97], [-1.8, 2.58, 22.98], [-3.24, 4.17, 20.93], [-1.66, 5.53, 20.8], [-1.81, 2.57, 20.82], [-9.4, 1.61, 18.83], [-1.64, 5.53, 18.77], [-1.79, 2.56, 18.79], [-0.34, 0.99, 28.99], [-6.54, -1.53, 29.11], [-7.96, 0.08, 27.19], [-10.73, 6.22, 27.19], [-6.52, -1.52, 27.08], [-7.96, 0.06, 25.1], [-10.72, 6.22, 25.09], [-0.35, 0.98, 25.02], [-6.53, -1.52, 23.01], [-7.97, 0.07, 22.99], [-10.73, 6.22, 22.98], [-0.35, 0.98, 20.96], [-7.96, 0.05, 20.82], [-10.74, 6.21, 20.81], [-6.52, -1.51, 18.83], [-7.97, 0.06, 18.8], [-10.73, 6.22, 18.79]], "relaxed_positions_A": [[-6.58, 0.76, 6.73], [-7.89, 1.52, 9.11], [-6.57, 0.76, 11.4], [-7.89, 1.55, 13.67], [-6.56, 0.76, 15.96], [-7.89, 3.03, 6.73], [-9.2, 3.79, 9.11], [-7.88, 3.03, 11.4], [-9.21, 3.78, 13.67], [-7.88, 3.03, 16.28], [-9.2, 5.31, 6.73], [-10.52, 6.07, 9.11], [-9.2, 5.31, 11.4], [-10.51, 6.07, 13.66], [-9.19, 5.3, 15.98], [-3.95, 0.76, 6.73], [-5.26, 1.52, 9.11], [-3.94, 0.76, 11.4], [-5.27, 1.55, 13.66], [-3.92, 0.74, 15.88], [-5.26, 3.03, 6.73], [-6.57, 3.79, 9.11], [-5.26, 3.03, 11.4], [-6.58, 3.78, 13.64], [-5.21, 2.97, 16.27], [-6.58, 5.31, 6.73], [-7.89, 6.07, 9.11], [-6.57, 5.31, 11.4], [-7.9, 6.06, 13.66], [-6.55, 5.29, 15.92], [-7.89, 7.59, 6.73], [-6.57, -0.76, 9.11], [-7.88, 7.59, 11.4], [-6.58, -0.74, 13.63], [-7.88, 7.57, 15.96], [-1.32, 0.76, 6.73], [-2.63, 1.52, 9.11], [-1.31, 0.76, 11.4], [-2.63, 1.54, 13.63], [-1.29, 0.75, 16.01], [-2.64, 3.03, 6.73], [-3.95, 3.79, 9.11], [-2.63, 3.03, 11.4], [-3.96, 3.79, 13.66], [-2.61, 3.05, 16.01], [-3.95, 5.31, 6.73], [-5.26, 6.07, 9.11], [-3.94, 5.31, 11.4], [-5.26, 6.06, 13.66], [-3.95, 5.29, 16.03], [-5.26, 7.59, 6.73], [-3.95, -0.76, 9.11], [-5.26, 7.59, 11.4], [-3.95, -0.75, 13.63], [-5.26, 7.58, 15.99], [-7.89, -1.52, 6.73], [-9.2, -0.76, 9.11], [-7.88, -1.52, 11.4], [-9.2, -0.74, 13.63], [-7.87, -1.52, 15.96], [-9.2, 0.76, 6.73], [-1.32, 3.79, 9.11], [-9.2, 0.76, 11.4], [-1.33, 3.82, 13.66], [-9.2, 0.77, 15.91], [-10.52, 3.03, 6.73], [-2.63, 6.07, 9.11], [-10.51, 3.03, 11.4], [-2.63, 6.06, 13.64], [-10.53, 3.08, 16.3], [-2.64, 7.59, 6.73], [-3.95, 8.34, 9.11], [-2.63, 7.59, 11.4], [-3.96, 8.36, 13.65], [-2.63, 7.59, 15.88], [-9.29, 4.61, 28.86], [-6.29, 4.38, 28.98], [-7.72, 5.98, 27.06], [-7.86, 3.02, 27.06], [-6.28, 4.38, 26.95], [-7.72, 5.97, 24.97], [-7.85, 3.02, 24.96], [-9.3, 4.61, 24.89], [-6.27, 4.37, 22.85], [-7.72, 5.97, 22.86], [-7.85, 3.01, 22.85], [-9.29, 4.6, 20.81], [-7.71, 5.97, 20.7], [-7.84, 3.01, 20.71], [-6.28, 4.41, 18.72], [-7.72, 5.97, 18.71], [-7.85, 3.01, 18.68], [-6.14, 7.34, 28.86], [-3.14, 7.11, 28.98], [-1.94, -0.39, 27.06], [-4.7, 5.75, 27.06], [-3.12, 7.11, 26.95], [-1.94, -0.41, 24.97], [-4.69, 5.75, 24.96], [-6.15, 7.34, 24.89], [-3.12, 7.1, 22.85], [-1.94, -0.4, 22.86], [-4.69, 5.74, 22.85], [-6.14, 7.34, 20.82], [-1.93, -0.4, 20.71], [-4.68, 5.75, 20.72], [-3.13, 7.12, 18.71], [-1.93, -0.4, 18.71], [-4.69, 5.74, 18.7], [-6.4, 1.43, 28.86], [-3.4, 1.19, 28.98], [-4.83, 2.79, 27.06], [-4.97, -0.17, 27.06], [-3.39, 1.2, 26.95], [-4.83, 2.78, 24.97], [-4.96, -0.17, 24.96], [-6.41, 1.42, 24.89], [-3.38, 1.2, 22.85], [-4.83, 2.79, 22.85], [-4.96, -0.17, 22.86], [-6.4, 1.42, 20.81], [-4.83, 2.79, 20.67], [-4.95, -0.17, 20.71], [-3.37, 1.18, 18.72], [-4.83, 2.78, 18.68], [-4.95, -0.17, 18.71], [-3.25, 4.16, 28.86], [-9.44, 1.64, 28.98], [-1.67, 5.52, 27.06], [-1.81, 2.56, 27.06], [-9.43, 1.65, 26.95], [-1.67, 5.51, 24.97], [-1.8, 2.57, 24.96], [-3.26, 4.15, 24.89], [-9.43, 1.65, 22.85], [-1.67, 5.52, 22.85], [-1.81, 2.56, 22.86], [-3.25, 4.15, 20.81], [-1.67, 5.52, 20.68], [-1.81, 2.55, 20.72], [-9.41, 1.61, 18.72], [-1.67, 5.52, 18.67], [-1.8, 2.56, 18.7], [-0.36, 0.97, 28.86], [-6.55, -1.54, 28.98], [-7.98, 0.06, 27.06], [-10.75, 6.2, 27.06], [-6.54, -1.53, 26.95], [-7.98, 0.05, 24.97], [-10.74, 6.21, 24.96], [-0.36, 0.96, 24.89], [-6.54, -1.54, 22.86], [-7.98, 0.06, 22.86], [-10.74, 6.2, 22.86], [-0.36, 0.96, 20.82], [-7.98, 0.05, 20.7], [-10.74, 6.19, 20.71], [-6.53, -1.53, 18.71], [-7.97, 0.06, 18.71], [-10.74, 6.2, 18.71]], "largest_force_eV_per_A": 0.065}, "run_times": ["structure search with the learned potential PET-MAD and D3 (160 atoms): 298 s on 16 vCPUs (AMD EPYC).", "r²SCAN+rVV10 relaxation of a slab in our DFT code, 5 runs (75 to 160 atoms): 60 to 586 s each on 16 vCPUs (AMD EPYC).", "r²SCAN+rVV10 single point of a slab in our DFT code, 5 runs (75 to 160 atoms): 82 to 541 s each on 16 vCPUs (AMD EPYC, Intel Xeon)."]}